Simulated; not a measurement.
{"formula": "La3HfP5", "space_group": "P6_3/mcm", "property": "relaxed structure and formation energy", "method": {"name": "r²SCAN", "program": "dft", "known_error": "On compounds other than oxides and halides in our tests, it missed measured formation enthalpies by 0.06 eV per atom and volumes by 1.6% on average. Its competing phases and elements may have used any of our builds. Put on one zero, their energies agreed within 0.13 meV per atom in nine of ten, but about one magnetic run in fifty ended in another state."}, "notes": ["A learned potential took the relaxation's first steps, and DFT finished it. No distortion of lower symmetry was looked for, except any that an order of spins or orbitals brings, so the crystal may be unstable against one.", "The values with spin–orbit coupling rest on a further run, with no atom moved. All the others leave it out.", "The hull is built from a list of measured and predicted phases of these elements, in the same method. Most of those were relaxed by a learned potential and then loosely by DFT, which in a few left the potential's cell as it was.", "In our tests the cohesive energies of 22 transition metals missed by 0.4 eV per atom on average, and a compound carries its elements' errors in proportion.", "The states at the Fermi level are averaged over about 0.1 eV.", "A label such as P1 counts that element's sites, in the structure's order.", "The formation energy is relative to double hcp La, hcp Hf and black P (measured enthalpies usually start from red P or else from white P, which lies higher).", "Our list of phases has no other structure of this formula, so none was compared."], "values": {"formation_energy_eV_per_atom": -1.459, "energy_above_hull_meV_per_atom": 95, "cohesive_energy_eV_per_atom": 5.36, "band_gap_eV": 0.0, "states_at_fermi_level_per_eV_per_atom": 0.24, "unenhanced_sommerfeld_coefficient_mJ_per_K2_per_mol_of_atoms": 0.56, "density_g_per_cm3": 6.19, "volume_Å3_per_atom": 22.34, "magnetic_order": "none", "formation_energy_with_spin_orbit_eV_per_atom": -1.46, "band_gap_with_spin_orbit_eV": 0.0, "states_at_fermi_level_with_spin_orbit_per_eV_per_atom": 0.24, "dimensions_of_bonding": 3, "is_polar": false, "nearest_neighbours_Å": {"Hf–P": 2.63, "La–P": 2.97, "P–P": 2.99}, "neighbours": {"La": "9 P at 2.97 to 3.26 Å and 2 La at 3.62 Å", "Hf": "6 P at 2.63 Å and 2 Hf at 2.99 Å [HfP₆ octahedron]", "P1": "2 P at 2.99 Å and 6 La at 3.12 Å", "P2": "2 Hf at 2.63 Å (69° apart) and 5 La (2 at 2.97, 2 at 3.23 and 1 at 3.26 Å)"}, "shortest_distances_of_other_pairs_Å": {"La–Hf": 3.7}, "lowest_mixture_of_other_formulas": [{"formula": "LaP", "space_group": "Fm-3m", "share_of_atoms": 0.444, "formation_energy_eV_per_atom": -1.823, "structure_is_from": "the Materials Project"}, {"formula": "LaP2", "space_group": "Cc", "share_of_atoms": 0.333, "formation_energy_eV_per_atom": -1.275, "structure_is_from": "the Materials Project"}, {"formula": "HfP", "space_group": "P6_3/mmc", "share_of_atoms": 0.222, "formation_energy_eV_per_atom": -1.437, "structure_is_from": "the Materials Project"}], "energy_above_that_mixture_meV_per_atom": 95}, "structure": {"cell": {"a": 8.808, "c": 5.986}, "sites": [["La", "6g", 0.3842, 0, 0.25], ["Hf", "2b", 0, 0, 0], ["P", "4d", "1/3", "2/3", 0], ["P", "6g", 0.754, 0, 0.25]], "relaxed_in": "r²SCAN", "before_relaxation": {"source": "a guess, made by putting other elements into another crystal's structure, and relaxing or resizing it with learned potentials", "space_group": "P6_3/mcm", "cell": {"a": 8.864, "c": 5.972}, "sites": [["La", "6g", 0.3837, 0, 0.25], ["Hf", "2b", 0, 0, 0], ["P", "4d", "1/3", "2/3", 0], ["P", "6g", 0.7562, 0, 0.25]]}}, "notes_on_the_results": {"notes": ["Through its 9 P, La shares faces with 10 La and 2 Hf, and corners with 8 La and 4 Hf. Through its 6 P, Hf shares faces with 6 La and 2 Hf, and corners with 12 La.", "The relaxed crystal is itself among the listed phases, one built by analogy with a form of La₃HfSb₅.", "No lower state came from starting with parallel spins.", "Its electrons could fill whole bands, but these overlap the next by at least 1.12 eV."]}, "run_times": {"relaxation_and_ground_state": ["The learned potential PET-MAD, first guess at the structure, which DFT may not use (18 atoms): 14 s on 4 vCPUs (AMD EPYC).", "r²SCAN single point, 4 runs (18 atoms): from 14 s (96 k-points, light settings) to 26 s (96 k-points, spin-polarised, light settings) on 4 vCPUs (AMD EPYC), summing to 87 s.", "r²SCAN single point (18 atoms, 324 k-points): 12 s on 16 vCPUs (AMD EPYC).", "r²SCAN relaxation, 2 runs (18 atoms): 9 s (150 k-points, 6 steps) and 17 s (324 k-points, 5 steps) on 16 vCPUs (AMD EPYC).", "r²SCAN single point with band energies (18 atoms, 175 k-points, bands at 78 k-points): 20 s on 16 vCPUs (AMD EPYC).", "r²SCAN single point with density of states (18 atoms, 80 k-points, 640-point k-mesh for the density of states): 13 s on 16 vCPUs (AMD EPYC).", "r²SCAN+SOC single point with density of states (18 atoms, 80 k-points, 640-point k-mesh for the density of states): 51 s on 16 vCPUs (AMD EPYC).", "Together these used 39 vCPU-minutes."]}}